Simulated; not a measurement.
{"formula": "Sr2Ru2Ga3", "space_group": "C2/m", "property": "Mössbauer parameters", "of": {"nucleus": "99Ru"}, "method": {"name": "r²SCAN", "program": "dft", "known_error": "In our tests its isomer shifts missed 11 measured ones by 0.06 mm/s on average, of a range of 1.9."}, "notes": ["The parameters are for atoms at rest. Velocities are for the γ ray of 89.4 keV. The coupling is eQVzz, for the excited level's tabulated quadrupole moment Q of +231 mb (Stone, IAEA, INDC(NDS)-0833, 2021).", "The isomer shift is against Ru metal, from the density at the nucleus by a straight line that is fitted to the measured shifts of 11 sites. Four of those are complex ions, which we calculated in salts of our own choice. We haven't compared this nucleus's calculated couplings with measured ones."], "structure": {"cell": {"a": 11.188, "b": 3.962, "c": 7.748, "beta": 118.67}, "sites": [["Sr", "4i", 0.3616, 0, 0.2383], ["Ru", "4i", 0.3785, 0, 0.794], ["Ga", "2a", 0, 0, 0], ["Ga", "4i", 0.1625, 0, 0.4401]], "relaxed_in": "r²SCAN", "starting_structure": "a calculated one from the Alexandria database"}, "values": {"sites": {"Ru": {"isomer_shift_mm_per_s": -0.32, "quadrupole_coupling_mm_per_s": -0.81, "Vzz_1e21_V_per_m2": -10.5, "asymmetry": 0.63, "Vzz_axis": "at 53° to its shortest bond (to Ga)"}}}, "ground_state": {"method": "r²SCAN", "program": "dft", "energy_above_hull_meV_per_atom": 71, "magnetic_order": "none"}, "notes_on_the_results": {"notes": ["By Löwdin's projections, Ru's d orbitals hold 7.58 electrons, and dxy + dx²−y² − (dxz + dyz)/2 − dz² is +0.17, with z along the axis of Vzz. These counts move charge from anions to cations, so they compare only between sites with like neighbours, and to about 0.03 electron. A positive imbalance makes Vzz more positive, but uneven p orbitals, which aren't counted, often outweigh it."]}, "run_times": {"this_property": ["r²SCAN single point with electric field gradients, 2 runs (7 atoms): 21 s (2,904 k-points) and 23 s (1,323 k-points) on 16 vCPUs.", "r²SCAN single point (7 atoms, 675 k-points, spin-polarised): 87 s on 16 vCPUs (Intel Xeon).", "Together these used 35 vCPU-minutes."]}}